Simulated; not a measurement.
{"step": "MoO2Br2* → MoO2Br* + Br*", "face": "Mo₅Si₃(110)", "about": "Part of a network of reactions for the thermal atomic layer deposition of Mo5Si3 on itself. The slab was cut from the crystal at rev-vdW-DF2's lattice (a = 9.661, c = 4.905 Å), and is 6.8 Å thick, with its lowest 39% of atoms held and Si outermost. In rev-vdW-DF2 it had the lowest surface energy of 18 endings of 3 low-index faces that aren't polar, each in its smallest cell, at chemical potentials midway between those of the film's equilibria with its two neighbouring solids. In rev-vdW-DF2's tests of this slab with Cl, CO and an adatom, a finer k-mesh than the energies' moved an energy of adsorption by up to 0.01 eV (0.7%), a wider cell (where the site was the same) by 0.010 eV (0.5%), and more held layers by 0.11 eV (5.8%), where the percentages are of those energies' mean size.", "method": "Plane-wave PAW DFT in our DFT code. rev-vdW-DF2 made the structures and vibrations, from starts that learned potentials proposed, and r²SCAN+rVV10, optB88-vdW and RPBE are single points on those structures. optB88-vdW is close kin to rev-vdW-DF2, so their agreement shows little, and RPBE has no dispersion, so it binds large fragments too weakly. A star marks what is adsorbed. Each fragment is alone in its cell on a clean face, where a film that grows is crowded and rough. Energies are electronic, with no zero-point energy unless they say so. The slab is Mo30Si24, with its lowest 21 atoms held, in a cell of 1.01 nm² by 22.5 Å, with a dipole correction. Its k-mesh is 2×2 shifted for structures and 3×3 for energies, which are extrapolated from a Gaussian smearing of 0.2 eV. Each energy had a search for lower electronic states. rev-vdW-DF2's also tested for a magnet, and the other methods have spin only where it found one. Wavenumbers are with the slab held still, so by the reduced mass the stretch of a bond to one of its atoms is too low, by up to about half where that atom is much the lighter. Reactants and products are each at their lowest found, and apart, from runs that aren't among those timed here. For a metal complex that any cycle doses, a whole silane, H2, O2, O3 and N2O, that is only among the forms in which it lands from the gas. Free molecules and solids were relaxed in rev-vdW-DF2 too, in cells and meshes of their own, and each method has one cutoff for them and the slab. Atoms count as bonded within 1.22 times the sum of their covalent radii plus 0.1 Å, and hollows of different stacking aren't told apart.", "search": "The learned potential PET-MAD began 18 scans and 40 guesses with the bonds half made, and refined the lowest, which it also tried at 24 other places. Another learned potential climbed from 32 copies of the lowest tops. DFT tried 2 of the lowest paths, and a lower one may exist. Moves between sites and conformers are taken to be faster than the step. One calculator jumped between all these structures, which is the likely cause of any warning on its trajectory's energy.", "known_errors": ["Against 15 barriers of small molecules on Ru, Rh, Ir and NiAl, derived from measurements (three are those of functionals that match molecular beams, one of them RPBE), the mean absolute error was 0.41 eV (46% of the mean size) in rev-vdW-DF2, 0.50 (55%) in r²SCAN+rVV10, 0.35 (39%) in optB88-vdW and 0.16 (18%) in RPBE. On average rev-vdW-DF2 put the 7 from the gas 0.56 eV (77%) too low, the 5 splittings on the surface 0.29 eV (31%) too low and the 3 recombinations 0.28 eV (22%) too high. In rev-vdW-DF2, 29 differences between them of over 0.2 eV (0.87 on average) were 58% off, and 86% had the right sign. So rev-vdW-DF2 missed our pass mark (0.2 eV and 25%, with differences under 50% off and 85% right in sign). RPBE met it. Trends between faces are barely tested. No measured case had a halogen, a precursor or a large ligand, or was on Mo or a silicide.", "In all 26 whole reactions that were checked against tabulated enthalpies (of metal halides, carbonyls and RuO₄), all four methods put the way from the gaseous precursor to the film too far uphill, by a mean 1.6 to 1.9 eV a molecule (47% to 57% of the mean size). Their spread doesn't show this error, and how it's shared among the steps is unknown.", "A random 162 steps were searched again on PET-MAD alone, about three times as hard and from another seed. In rev-vdW-DF2 its top was over 0.1 eV lower (about 14% of a typical barrier) in 24, and that much higher in 11. Only 10 of the lower ones were converged saddles that lead to the products, and those were at most 0.5 eV lower.", "As a test of the program alone, VASP made r²SCAN+rVV10 single points on the same structures for 1099 steps of smaller fragments without spin. Its barriers differed from our DFT code's by a mean 0.004 eV (0.6% of their mean size), and by at most 0.03."], "outcome": "The top is a saddle that was converged on DFT's forces, with a negative curvature along its mode. DFT relaxations from its two sides gave the structures before and after it. Those could stop at 0.05 eV/Å, so either may be a shelf and no true minimum.", "top_above_the_reactants_eV": {"rev-vdW-DF2": 0.52, "r²SCAN+rVV10": 0.62, "optB88-vdW": 0.42, "RPBE": 0.14, "range": "0.48 eV, 113% of their mean size (0.20 eV without RPBE)"}, "top_above_the_free_molecule_eV": {"rev-vdW-DF2": -2.43, "r²SCAN+rVV10": -2.72, "optB88-vdW": -2.43, "RPBE": -0.82, "range": "1.90 eV, 90% of their mean size (0.29 eV without RPBE)", "signs": "agree"}, "reaction_energy_eV": {"rev-vdW-DF2": -0.78, "r²SCAN+rVV10": -0.75, "optB88-vdW": -0.81, "RPBE": -0.83, "range": "0.08 eV, 10% of their mean size (0.06 eV without RPBE)", "signs": "agree"}, "rates": {"about": "By transition-state theory, at kT/h over the highest in free energy of the top and the two sides, with no tunnelling, diffusion or count of equivalent paths. Where two fragments meet, a constant is per site, and is to be multiplied by both coverages. The adsorbate's atoms vibrate harmonically on a rigid slab, with imaginary modes and those under 50 cm⁻¹ raised to that, which understates the entropy of what is loosely bound.", "°C": [200, 300, 400], "forward": {"rev-vdW-DF2_zero_point_change_to_the_top_eV": -0.04, "rev-vdW-DF2_prefactor_over_the_top_at_300_°C_per_s": "1.9e+13", "log10_rate_constant_per_s": {"rev-vdW-DF2": [8.0, 9.0, 9.7], "r²SCAN+rVV10": [7.1, 8.2, 9.0], "optB88-vdW": [9.2, 10.0, 10.5], "RPBE": [12.1, 12.4, 12.5], "range": [5.0, 4.2, 3.5], "range_without_RPBE": [2.1, 1.8, 1.5]}}, "backward": {"rev-vdW-DF2_zero_point_change_to_the_top_eV": -0.02, "rev-vdW-DF2_prefactor_over_the_top_at_300_°C_per_s": "9.9e+12", "log10_rate_constant_per_s": {"rev-vdW-DF2": [-0.7, 1.7, 3.4], "r²SCAN+rVV10": [-1.3, 1.2, 3.0], "optB88-vdW": [0.1, 2.4, 4.0], "RPBE": [2.8, 4.6, 5.9], "range": [4.1, 3.4, 2.9], "range_without_RPBE": [1.4, 1.2, 1.0]}}, "from_the_gas": {"about": "Of an ideal gas that is trapped at every collision, and then either leaves or takes this step, on 15 sites a nm².", "collisions_per_site_and_s_at_10_Pa": [4800.0, 4300.0, 4000.0], "log10_chance_per_collision": {"rev-vdW-DF2": [0.0, 0.0, 0.0], "r²SCAN+rVV10": [0.0, 0.0, 0.0], "optB88-vdW": [0.0, 0.0, 0.0], "RPBE": [0.0, 0.0, -0.2], "range": [0.0, 0.0, 0.2], "range_without_RPBE": [0.0, 0.0, 0.0]}}}, "in_rev-vdW-DF2": {"apart": {"MoO2Br2*": "Mo to 3 Mo and 3 Si; Br to 2 Mo (×2); O to 1 Si (×2)", "MoO2Br*": "Mo to 3 Mo and 3 Si; Br to 2 Mo; O to 1 Si; O to 2 Mo", "Br*": "Br to 2 Mo"}, "along_the_path": {"before": {"eV_against_the_top_on_the_structures_mesh": -0.05, "parting_Mo1–Br3_Å": 2.81, "bonded": "Mo to 3 Mo and 3 Si; Br to 1 Si; O to 2 Mo (×2)"}, "top": {"eV_against_the_top_on_the_structures_mesh": 0.0, "parting_Mo1–Br3_Å": 3.34, "bonded": "Mo to 3 Mo and 3 Si; Br to 1 Si; O to 2 Mo (×2)"}, "after": {"eV_against_the_top_on_the_structures_mesh": -0.02, "parting_Mo1–Br3_Å": 3.8, "bonded": "Mo to 3 Mo and 3 Si; Br to 1 Si; O to 2 Mo (×2)"}}, "at_the_top": {"bonds_to_the_slab_Å": {"Mo1–Si(s)": [2.37, 2.73, 2.79], "Mo1–Mo(s)": [3.01, 3.08, 3.21], "Br3–Si(s)": [2.35], "O4–Mo(s)": [2.0, 2.19], "O5–Mo(s)": [2.0, 2.14]}, "own_bonds_Å": {"Mo1–Br2": 2.45, "Mo1–O4": 2.08, "Mo1–O5": 2.06}, "bader_charge_e": -1.93, "bader_charges_e": {"Mo1": 1.08, "Br2": -0.41, "Br3": -0.55, "O4": -1.02, "O5": -1.02}, "work_function_eV": {"clean": 4.92, "with_it": 5.45}, "d_band_centre_of_the_bonded_atoms_when_clean_eV": -0.34, "largest_move_of_a_slab_atom_Å": 0.33, "wavenumbers_cm-1": "24i 31 55 60 105 122 168 195 264 284 295 359 402 487 504", "structure_Å": "Mo1 0.00 0.00 0.85; Br2 0.79 0.61 3.08; Br3 -2.85 -0.71 2.45; O4 -0.79 1.90 0.57; O5 1.96 -0.55 0.53; Mo(s) -0.95 -0.97 -2.06; Si(s) 0.75 0.90 -1.21; Mo(s) -2.06 1.47 -0.92; Mo(s) 1.57 -1.87 -0.91; Si(s) -2.54 -0.91 0.13; Si(s) -0.76 -2.50 0.09; Mo(s) -0.21 3.45 -0.87; Mo(s) 3.41 0.13 -0.89"}}, "doubts": ["Some of these results are doubtful; see the notes after them."], "notes_on_the_results": {"doubts": ["On PET-MAD the molecule broke as it landed in 65 of 112 tries, so it probably also has a faster way to split than this one."]}, "run_times": ["a search for a fragment's poses with the learned potential PET-MAD (59 atoms): 894 s on 16 vCPUs (AMD EPYC).", "a search for a step's saddles with the learned potential PET-MAD (59 atoms): 860 s on 16 vCPUs (AMD EPYC).", "rev-vdW-DF2 search for a saddle and its ends in our DFT code, with the learned potential PET-MAD choosing the steps (59 atoms): 868 s on 16 vCPUs (Intel Xeon).", "rev-vdW-DF2 relaxation of a slab in our DFT code (54 atoms): 20 s on 16 vCPUs (AMD EPYC).", "rev-vdW-DF2 single point on a slab in our DFT code, with a search for lower electronic states, 3 runs (54 to 59 atoms): 14 to 240 s each on 16 vCPUs (AMD EPYC, Intel Xeon).", "r²SCAN+rVV10 single point on a slab in our DFT code, with a search for lower electronic states, 2 runs (54 to 59 atoms): 105 to 210 s each on 16 vCPUs (Intel Xeon).", "optB88-vdW single point on a slab in our DFT code, with a search for lower electronic states, 2 runs (54 to 59 atoms): 19 to 33 s each on 16 vCPUs (AMD EPYC, Intel Xeon).", "RPBE single point on a slab in our DFT code, with a search for lower electronic states, 2 runs (54 to 59 atoms): 16 to 17 s each on 16 vCPUs (AMD EPYC).", "searches for saddles and their ends with a learned potential, and not DFT (59 atoms): 22 s on one shared H100.", "rev-vdW-DF2 force constants of an adsorbate by finite differences in our DFT code (59 atoms): 755 s on 16 vCPUs (Intel Xeon)."]}